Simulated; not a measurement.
{"formula": "EuAu3(CN)6·3H2O", "space_group": "P6_3/mcm", "property": "infrared spectrum", "method": {"name": "PBEsol+U (U = 8.8 eV on Eu), from the harmonic vibrations at Γ and the Born charges", "program": "dft", "known_error": "In our tests of r²SCAN on 200 measured infrared and Raman lines of 41 crystals, half of the frequencies were within 1.6% and nine in ten within 7%, soft ones worst, but no intensity was compared with a measurement; none of those tests was on a magnet or was in PBEsol+U."}, "notes": ["By symmetry, the optical modes are 7A1g + 10E1g + 12E2g, seen in Raman spectra alone; 9A2u + 14E1u, seen in infrared spectra alone; and 4A1u + 4A2g + 3B1g + 9B1u + 8B2g + 5B2u + 13E2u, seen in neither.", "Only a few kinds of bond are examined in naming a mode's motion, so it may also stretch others.", "The magnetic order has less symmetry than the atoms, and the modes are averaged over its domains, so any splitting that it causes is left out.", "The lines are at their harmonic, transverse frequencies. Stability away from Γ wasn't calculated. Intensities are areas, averaged over directions and for a mole of the formula as it's written. A relative one has the largest as 100, and is null where symmetry forbids the line. Brackets give the direction of the field that is absorbed. Only the main shares of the kinetic energy are given.", "Harmonic stretches of bonds to H lie several per cent above the real ones.", "HSE06, or a U, can also open a gap in a crystal that is really a metal, and an insulator's response then doesn't apply to it.", "The remaining notes are on the crystal's structure and ground state.", "r²SCAN can make the volume of a compound of divalent Eu 5% too small. It also binds trivalent Eu too weakly, by about 0.6 eV for each Eu atom beyond its usual error, in our test against measurement."], "caution": "Some of these results are doubtful; see the notes after them.", "values": {"infrared_active_lines": 23, "strongest_line_cm-1": 3507, "its_intensity_km_per_mol": 6197, "total_intensity_km_per_mol": 13403, "highest_polar_longitudinal_frequency_cm-1": 3541, "lines": [{"frequency_cm-1": 29, "symmetry": "E2u", "relative_intensity": null, "raman_active": false, "kinetic_energy": "Au 93%"}, {"frequency_cm-1": 43, "symmetry": "E2g", "relative_intensity": null, "raman_active": true, "kinetic_energy": "Eu 49%, N 29%"}, {"frequency_cm-1": 43, "symmetry": "B1u", "relative_intensity": null, "raman_active": false, "kinetic_energy": "Au 96%"}, {"frequency_cm-1": 43, "symmetry": "E1u (⊥ c)", "relative_intensity": 0, "raman_active": false, "kinetic_energy": "Au 65%"}, {"frequency_cm-1": 46, "symmetry": "A2u (∥ c)", "relative_intensity": 0, "raman_active": false, "kinetic_energy": "Au 92%"}, {"frequency_cm-1": 52, "symmetry": "E2u", "relative_intensity": null, "raman_active": false, "kinetic_energy": "Au 96%"}, {"frequency_cm-1": 53, "symmetry": "E1u (⊥ c)", "relative_intensity": 0, "raman_active": false, "kinetic_energy": "Au 86%"}, {"frequency_cm-1": 72, "symmetry": "E1u (⊥ c)", "relative_intensity": 0, "raman_active": false, "kinetic_energy": "O 31%, Eu 25%, N 23%"}, {"frequency_cm-1": 73, "symmetry": "B2u", "relative_intensity": null, "raman_active": false, "kinetic_energy": "Au 91%"}, {"frequency_cm-1": 73, "symmetry": "A1u", "relative_intensity": null, "raman_active": false, "kinetic_energy": "Au 98%"}, {"frequency_cm-1": 76, "symmetry": "E2g", "relative_intensity": null, "raman_active": true, "kinetic_energy": "O 79%", "motion": "shifts H₂O groups"}, {"frequency_cm-1": 78, "symmetry": "A2g", "relative_intensity": null, "raman_active": false, "kinetic_energy": "O 67%, N 22%", "motion": "shifts H₂O groups"}, {"frequency_cm-1": 80, "symmetry": "E2u", "relative_intensity": null, "raman_active": false, "kinetic_energy": "Au 85%"}, {"frequency_cm-1": 87, "symmetry": "B2u", "relative_intensity": null, "raman_active": false, "kinetic_energy": "O 71%, N 16%", "motion": "shifts H₂O groups"}, {"frequency_cm-1": 90, "symmetry": "B1u", "relative_intensity": null, "raman_active": false, "kinetic_energy": "Au 87%"}, {"frequency_cm-1": 98, "symmetry": "E1u (⊥ c)", "relative_intensity": 0, "raman_active": false, "kinetic_energy": "Au 46%, O 36%"}, {"frequency_cm-1": 121, "symmetry": "E1g", "relative_intensity": null, "raman_active": true, "kinetic_energy": "N 68%, C 30%", "motion": "shifts CN groups"}, {"frequency_cm-1": 126, "symmetry": "B2g", "relative_intensity": null, "raman_active": false, "kinetic_energy": "Eu 41%, N 27%, O 18%"}, {"frequency_cm-1": 131, "symmetry": "B1g", "relative_intensity": null, "raman_active": false, "kinetic_energy": "N 68%, C 29%", "motion": "shifts CN groups"}, {"frequency_cm-1": 137, "symmetry": "E1g", "relative_intensity": null, "raman_active": true, "kinetic_energy": "N 48%, C 25%, O 24%", "motion": "shifts CN groups"}, {"frequency_cm-1": 141, "symmetry": "A2u (∥ c)", "relative_intensity": 2, "raman_active": false, "kinetic_energy": "Eu 67%, Au 25%"}, {"frequency_cm-1": 146, "symmetry": "E2u", "relative_intensity": null, "raman_active": false, "kinetic_energy": "N 80%", "motion": "shifts CN groups"}, {"frequency_cm-1": 154, "symmetry": "A1u", "relative_intensity": null, "raman_active": false, "kinetic_energy": "N 81%", "motion": "shifts CN groups"}, {"frequency_cm-1": 154, "symmetry": "E2g", "relative_intensity": null, "raman_active": true, "kinetic_energy": "Eu 38%, N 33%, C 22%"}, {"frequency_cm-1": 157, "symmetry": "E2u", "relative_intensity": null, "raman_active": false, "kinetic_energy": "N 51%, O 33%"}, {"frequency_cm-1": 162, "symmetry": "B2g", "relative_intensity": null, "raman_active": false, "kinetic_energy": "Eu 55%, N 21%"}, {"frequency_cm-1": 165, "symmetry": "A2u (∥ c)", "relative_intensity": 0, "raman_active": false, "kinetic_energy": "N 49%, O 22%"}, {"frequency_cm-1": 171, "symmetry": "E1u (⊥ c)", "relative_intensity": 8, "raman_active": false, "kinetic_energy": "N 52%, Eu 28%", "motion": "shifts CN groups"}, {"frequency_cm-1": 177, "symmetry": "A2g", "relative_intensity": null, "raman_active": false, "kinetic_energy": "N 42%, C 28%, O 27%", "motion": "shifts CN groups"}, {"frequency_cm-1": 186, "symmetry": "E2g", "relative_intensity": null, "raman_active": true, "kinetic_energy": "N 49%, C 37%", "motion": "shifts CN groups"}, {"frequency_cm-1": 191, "symmetry": "A1g", "relative_intensity": null, "raman_active": true, "kinetic_energy": "N 56%, C 41%", "motion": "shifts CN groups"}, {"frequency_cm-1": 198, "symmetry": "B2u", "relative_intensity": null, "raman_active": false, "kinetic_energy": "N 64%, O 18%", "motion": "shifts CN groups"}, {"frequency_cm-1": 213, "symmetry": "E1u (⊥ c)", "relative_intensity": 0, "raman_active": false, "kinetic_energy": "N 71%, C 17%", "motion": "shifts CN groups"}, {"frequency_cm-1": 217, "symmetry": "B1u", "relative_intensity": null, "raman_active": false, "kinetic_energy": "N 77%, C 17%", "motion": "shifts CN groups"}, {"frequency_cm-1": 248, "symmetry": "E1g", "relative_intensity": null, "raman_active": true, "kinetic_energy": "O 58%, C 21%", "motion": "shifts H₂O groups"}, {"frequency_cm-1": 252, "symmetry": "B2g", "relative_intensity": null, "raman_active": false, "kinetic_energy": "O 61%, C 16%", "motion": "shifts H₂O groups"}, {"frequency_cm-1": 260, "symmetry": "A2u (∥ c)", "relative_intensity": 0, "raman_active": false, "kinetic_energy": "O 56%, N 29%", "motion": "shifts H₂O groups"}, {"frequency_cm-1": 263, "symmetry": "E2u", "relative_intensity": null, "raman_active": false, "kinetic_energy": "O 50%, N 30%", "motion": "shifts H₂O groups"}, {"frequency_cm-1": 330, "symmetry": "E2g", "relative_intensity": null, "raman_active": true, "kinetic_energy": "O 39%, C 35%"}, {"frequency_cm-1": 334, "symmetry": "E1g", "relative_intensity": null, "raman_active": true, "kinetic_energy": "C 70%, N 27%", "motion": "turns CN groups"}, {"frequency_cm-1": 336, "symmetry": "E1u (⊥ c)", "relative_intensity": 0, "raman_active": false, "kinetic_energy": "O 73%", "motion": "shifts H₂O groups"}, {"frequency_cm-1": 341, "symmetry": "E2g", "relative_intensity": null, "raman_active": true, "kinetic_energy": "C 42%, N 29%, O 23%", "motion": "turns CN groups"}, {"frequency_cm-1": 342, "symmetry": "B1g", "relative_intensity": null, "raman_active": false, "kinetic_energy": "C 70%, N 25%", "motion": "turns CN groups"}, {"frequency_cm-1": 344, "symmetry": "A1g", "relative_intensity": null, "raman_active": true, "kinetic_energy": "O 51%, C 33%", "motion": "shifts H₂O groups"}, {"frequency_cm-1": 345, "symmetry": "B2g", "relative_intensity": null, "raman_active": false, "kinetic_energy": "C 60%, N 38%", "motion": "turns CN groups"}, {"frequency_cm-1": 349, "symmetry": "B1u", "relative_intensity": null, "raman_active": false, "kinetic_energy": "O 83%", "motion": "shifts H₂O groups"}, {"frequency_cm-1": 352, "symmetry": "E2g", "relative_intensity": null, "raman_active": true, "kinetic_energy": "C 46%, N 28%", "motion": "turns CN groups"}, {"frequency_cm-1": 354, "symmetry": "A2g", "relative_intensity": null, "raman_active": false, "kinetic_energy": "C 64%, N 35%", "motion": "turns CN groups"}, {"frequency_cm-1": 354, "symmetry": "A1g", "relative_intensity": null, "raman_active": true, "kinetic_energy": "N 35%, O 33%, C 27%", "motion": "turns CN groups"}, {"frequency_cm-1": 358, "symmetry": "E1g", "relative_intensity": null, "raman_active": true, "kinetic_energy": "C 53%, N 43%", "motion": "turns CN groups"}, {"frequency_cm-1": 385, "symmetry": "E2u", "relative_intensity": null, "raman_active": false, "kinetic_energy": "H 98%", "motion": "turns H₂O groups"}, {"frequency_cm-1": 387, "symmetry": "E1g", "relative_intensity": null, "raman_active": true, "kinetic_energy": "H 98%", "motion": "turns H₂O groups"}, {"frequency_cm-1": 389, "symmetry": "E1u (⊥ c)", "relative_intensity": 16, "raman_active": false, "kinetic_energy": "H 80%", "motion": "turns H₂O groups"}, {"frequency_cm-1": 400, "symmetry": "E2g", "relative_intensity": null, "raman_active": true, "kinetic_energy": "H 80%", "motion": "turns H₂O groups"}, {"frequency_cm-1": 418, "symmetry": "E2u", "relative_intensity": null, "raman_active": false, "kinetic_energy": "C 76%, N 19%", "motion": "turns CN groups"}, {"frequency_cm-1": 423, "symmetry": "E1u (⊥ c)", "relative_intensity": 0, "raman_active": false, "kinetic_energy": "C 68%, N 20%", "motion": "turns CN groups"}, {"frequency_cm-1": 425, "symmetry": "A2u (∥ c)", "relative_intensity": 0, "raman_active": false, "kinetic_energy": "C 79%, N 17%", "motion": "turns CN groups"}, {"frequency_cm-1": 429, "symmetry": "B1u", "relative_intensity": null, "raman_active": false, "kinetic_energy": "C 78%, N 19%", "motion": "turns CN groups"}, {"frequency_cm-1": 430, "symmetry": "A1u", "relative_intensity": null, "raman_active": false, "kinetic_energy": "C 80%", "motion": "turns CN groups"}, {"frequency_cm-1": 438, "symmetry": "B2u", "relative_intensity": null, "raman_active": false, "kinetic_energy": "C 81%, N 17%", "motion": "turns CN groups"}, {"frequency_cm-1": 442, "symmetry": "E2u", "relative_intensity": null, "raman_active": false, "kinetic_energy": "C 79%, N 18%", "motion": "turns CN groups"}, {"frequency_cm-1": 444, "symmetry": "E1u (⊥ c)", "relative_intensity": 0, "raman_active": false, "kinetic_energy": "C 77%, N 18%", "motion": "turns CN groups"}, {"frequency_cm-1": 456, "symmetry": "E2u", "relative_intensity": null, "raman_active": false, "kinetic_energy": "N 46%, C 39%", "motion": "shifts CN groups"}, {"frequency_cm-1": 456, "symmetry": "E1u (⊥ c)", "relative_intensity": 0, "raman_active": false, "kinetic_energy": "N 46%, C 37%", "motion": "shifts CN groups"}, {"frequency_cm-1": 460, "symmetry": "A2u (∥ c)", "relative_intensity": 2, "raman_active": false, "kinetic_energy": "N 46%, C 37%", "motion": "shifts CN groups"}, {"frequency_cm-1": 468, "symmetry": "B1u", "relative_intensity": null, "raman_active": false, "kinetic_energy": "N 48%, C 38%", "motion": "shifts CN groups"}, {"frequency_cm-1": 489, "symmetry": "E1g", "relative_intensity": null, "raman_active": true, "kinetic_energy": "N 57%, C 42%", "motion": "shifts CN groups"}, {"frequency_cm-1": 490, "symmetry": "E2g", "relative_intensity": null, "raman_active": true, "kinetic_energy": "N 56%, C 42%", "motion": "shifts CN groups"}, {"frequency_cm-1": 497, "symmetry": "B2g", "relative_intensity": null, "raman_active": false, "kinetic_energy": "N 50%, C 38%", "motion": "shifts CN groups"}, {"frequency_cm-1": 504, "symmetry": "A1g", "relative_intensity": null, "raman_active": true, "kinetic_energy": "N 57%, C 43%", "motion": "shifts CN groups"}, {"frequency_cm-1": 526, "symmetry": "B1g", "relative_intensity": null, "raman_active": false, "kinetic_energy": "H 91%", "motion": "turns H₂O groups"}, {"frequency_cm-1": 527, "symmetry": "A1u", "relative_intensity": null, "raman_active": false, "kinetic_energy": "H 88%", "motion": "turns H₂O groups"}, {"frequency_cm-1": 534, "symmetry": "A2u (∥ c)", "relative_intensity": 5, "raman_active": false, "kinetic_energy": "H 92%", "motion": "turns H₂O groups"}, {"frequency_cm-1": 548, "symmetry": "B2g", "relative_intensity": null, "raman_active": false, "kinetic_energy": "H 84%", "motion": "turns H₂O groups"}, {"frequency_cm-1": 553, "symmetry": "E2u", "relative_intensity": null, "raman_active": false, "kinetic_energy": "H 90%", "motion": "turns H₂O groups"}, {"frequency_cm-1": 555, "symmetry": "E1g", "relative_intensity": null, "raman_active": true, "kinetic_energy": "H 90%", "motion": "turns H₂O groups"}, {"frequency_cm-1": 589, "symmetry": "B2u", "relative_intensity": null, "raman_active": false, "kinetic_energy": "H 92%", "motion": "turns H₂O groups"}, {"frequency_cm-1": 589, "symmetry": "A2g", "relative_intensity": null, "raman_active": false, "kinetic_energy": "H 93%", "motion": "turns H₂O groups"}, {"frequency_cm-1": 1565, "symmetry": "B1u", "relative_intensity": null, "raman_active": false, "kinetic_energy": "H 92%", "motion": "bends H₂O groups"}, {"frequency_cm-1": 1566, "symmetry": "A1g", "relative_intensity": null, "raman_active": true, "kinetic_energy": "H 92%", "motion": "bends H₂O groups"}, {"frequency_cm-1": 1570, "symmetry": "E1u (⊥ c)", "relative_intensity": 6, "raman_active": false, "kinetic_energy": "H 92%", "motion": "bends H₂O groups"}, {"frequency_cm-1": 1570, "symmetry": "E2g", "relative_intensity": null, "raman_active": true, "kinetic_energy": "H 92%", "motion": "bends H₂O groups"}, {"frequency_cm-1": 2139, "symmetry": "E2u", "relative_intensity": null, "raman_active": false, "kinetic_energy": "C 56%, N 44%", "motion": "stretches C–N"}, {"frequency_cm-1": 2139, "symmetry": "E1u (⊥ c)", "relative_intensity": 8, "raman_active": false, "kinetic_energy": "C 56%, N 44%", "motion": "stretches C–N"}, {"frequency_cm-1": 2143, "symmetry": "A2u (∥ c)", "relative_intensity": 30, "raman_active": false, "kinetic_energy": "C 56%, N 44%", "motion": "stretches C–N"}, {"frequency_cm-1": 2159, "symmetry": "B1u", "relative_intensity": null, "raman_active": false, "kinetic_energy": "C 56%, N 44%", "motion": "stretches C–N"}, {"frequency_cm-1": 2163, "symmetry": "E1g", "relative_intensity": null, "raman_active": true, "kinetic_energy": "C 57%, N 43%", "motion": "stretches C–N"}, {"frequency_cm-1": 2163, "symmetry": "E2g", "relative_intensity": null, "raman_active": true, "kinetic_energy": "C 57%, N 43%", "motion": "stretches C–N"}, {"frequency_cm-1": 2177, "symmetry": "B2g", "relative_intensity": null, "raman_active": false, "kinetic_energy": "C 57%, N 43%", "motion": "stretches C–N"}, {"frequency_cm-1": 2177, "symmetry": "A1g", "relative_intensity": null, "raman_active": true, "kinetic_energy": "C 57%, N 43%", "motion": "stretches C–N"}, {"frequency_cm-1": 3456, "symmetry": "E1u (⊥ c)", "relative_intensity": 35, "raman_active": false, "kinetic_energy": "H 96%", "motion": "stretches O–H symmetrically"}, {"frequency_cm-1": 3458, "symmetry": "E2g", "relative_intensity": null, "raman_active": true, "kinetic_energy": "H 96%", "motion": "stretches O–H symmetrically"}, {"frequency_cm-1": 3468, "symmetry": "B1u", "relative_intensity": null, "raman_active": false, "kinetic_energy": "H 96%", "motion": "stretches O–H symmetrically"}, {"frequency_cm-1": 3468, "symmetry": "A1g", "relative_intensity": null, "raman_active": true, "kinetic_energy": "H 96%", "motion": "stretches O–H symmetrically"}, {"frequency_cm-1": 3500, "symmetry": "E2u", "relative_intensity": null, "raman_active": false, "kinetic_energy": "H 92%", "motion": "stretches O–H antisymmetrically"}, {"frequency_cm-1": 3502, "symmetry": "E1g", "relative_intensity": null, "raman_active": true, "kinetic_energy": "H 92%", "motion": "stretches O–H antisymmetrically"}, {"frequency_cm-1": 3507, "symmetry": "A2u (∥ c)", "relative_intensity": 100, "raman_active": false, "kinetic_energy": "H 92%", "motion": "stretches O–H antisymmetrically"}, {"frequency_cm-1": 3541, "symmetry": "B2g", "relative_intensity": null, "raman_active": false, "kinetic_energy": "H 92%", "motion": "stretches O–H antisymmetrically"}]}, "structure": {"cell": {"a": 6.277, "c": 19.092}, "sites": [["Eu", "2a", 0, 0, 0.25], ["Au", "6f", 0.5, 0, 0], ["C", "12k", 0.361, 0, 0.0932], ["O", "6g", 0.6173, 0, 0.25], ["N", "12k", 0.2767, 0, 0.1473], ["H", "12k", 0.4755, 0, 0.7093]], "relaxed_in": "r²SCAN+rVV10", "starting_structure": "a measured one from the Crystallography Open Database"}, "ground_state": {"method": "r²SCAN+rVV10", "program": "dft", "energy_above_hull_meV_per_atom": 274, "magnetic_order": "ferromagnetic", "kind_of_order_is_decided_in_this_method": false}, "notes_on_the_results": {"notes": ["Those differ slightly, which adds to the error of any difference between the runs, and can by itself fail a check.", "In r²SCAN+rVV10 the gap is under 0.3 eV, so the crystal was relaxed again in PBEsol+U, with a U of 8.8 eV on Eu. These results are for that crystal, and the structure that is given is the one from which it began. The new cell is 0.2% larger, and its gap on the k-mesh is 0.94 eV.", "The Born charges, as means over directions and each element's atoms, are 4.57 for Eu, 0.39 for Au, 0.08 for C, −1.25 for O, −1.02 for N and 0.60 for H. A line's dipole needn't follow from the mean Born charges, since their principal values run from −0.65 to 1.21 for Au, from −0.57 to 1.21 for C, from −1.64 to −0.78 for O, from −2.05 to −0.38 for N and from 0.29 to 1.16 for H.", "The crystal has no gap in r²SCAN+rVV10, and a separate run found one of 0.20 eV in HSE06. That gap is without spin–orbit coupling, which could narrow or close it.", "The remaining notes are on the crystal's structure and ground state.", "Its volume ends 7% smaller than in the measured structure from which it began.", "Its Eu has a moment of about 6 μB, which marks it as trivalent, or nearly so. The real trivalent ion has no moment in its ground state, since its orbital moment, which is left out here, cancels its spin. r²SCAN+rVV10 also puts its one empty majority-spin 4f level at or just above the Fermi level, which closes any real gap or makes it far too narrow.", "The magnetic order is undecided, since the lowest states are too close to rank with confidence.", "A distortion to a lower symmetry shifts atoms by up to 0.02 Å, which is averaged out in the structure that is given.", "The ground state's Fermi level lies about 0.2 eV below a gap of about 1.7 eV, with 2 holes between them for every 50 atoms. A functional without exact exchange, or a high symmetry, can spread out a carrier that the real crystal traps. r²SCAN puts europium's filled 4f states too high, which often closes a gap, and then makes its magnetic order unreliable. In that functional the crystal's electrons nearly fill whole bands, so the real one may well be a semiconductor.", "r²SCAN+rVV10 can choose the wrong magnetic order in a metal."]}, "run_times": {"this_property": ["PBEsol+U single point, 4 runs (spin-polarised): from 40 s (50 atoms, 60 k-points) to 2.7 min (100 atoms, 48 k-points) on 16 vCPUs (Intel Xeon), summing to 5.3 min.", "PBEsol+U search for the lowest filling of the orbitals (100 atoms, 4 k-points, spin-polarised, light settings): 24 min on 16 vCPUs (Intel Xeon).", "PBEsol+U single point (100 atoms, 8 k-points, spin-polarised): 93 s on 16 vCPUs (AMD EPYC).", "PBEsol+U relaxation (100 atoms, 16 k-points, spin-polarised, 7 steps): 2.1 min on 16 vCPUs (Intel Xeon).", "PBEsol+U single point with band energies, 2 runs (50 atoms, 60 k-points, spin-polarised): 55 s (bands at 20 k-points) and 84 s (bands at 82 k-points) on 16 vCPUs (Intel Xeon).", "PBEsol+U DFPT Γ-point phonons, permittivity and Born charges with their ground state (50 atoms, 42 k-points, spin-polarised): 3.2 h on 32 vCPUs (Intel Xeon).", "Together these used 113 vCPU-hours."]}}